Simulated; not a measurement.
{"formula": "MnRhAs2", "space_group": "P-3m1", "property": "magnetic ground state among collinear orders", "method": {"name": "r²SCAN", "program": "dft", "known_error": "On metals of V to Ni other than oxides and halides in our tests, it told rightly whether a magnet has a net moment or is an antiferromagnet in 82 of 96, made strong magnets' net moments 14% too large on average, and gave moments to 13 of 22 that have no magnetic order. Its competing phases and elements may have used any of our builds. Put on one zero, their energies agreed within 0.13 meV per atom in nine of ten, but about one magnetic run in fifty ended in another state."}, "notes": ["The moments are spins alone, and a site's is that within a sphere whose radius is about 0.4 of its atom's shortest bond.", "The polarisation is averaged over about 0.1 eV.", "Moments that are too large can reverse the polarisation's sign, as they do in iron.", "In our tests r²SCAN made most magnetic metals' net moments too large, a few by over half. A weak moment can be several times too large, and even a large one may not be real."], "caution": "Some of these results are doubtful; see the notes after them.", "structure": {"cell": {"a": 3.823, "c": 5.393}, "sites": [["Mn", "1a", 0, 0, 0], ["Rh", "1b", 0, 0, 0.5], ["As", "2d", "1/3", "2/3", 0.2717]], "relaxed_in": "r²SCAN", "starting_structure": "a calculated one from the Open Quantum Materials Database"}, "values": {"magnetic_order": "ferromagnetic", "kind_of_order_is_decided_in_this_method": false, "net_moment_μB_per_formula_unit": 4.2, "magnetisation_T": 0.72, "site_moments_μB": {"Mn": 3.95, "Rh": 0.28, "As": -0.07}, "spin_polarisation_at_fermi_level_percent": 65, "list_of_orders": [{"order": "parallel spins", "energy_meV_per_magnetic_atom": 0}, {"order": "spins opposed in 1/3 of the Mn–Mn pairs at 3.82 Å, all at 5.39 Å and 2/3 at 6.61 Å", "energy_meV_per_magnetic_atom": 4.0}, {"order": "spins opposed in none of the Mn–Mn pairs at 3.82 Å, all at 5.39 Å and 2/3 at 6.61 Å", "energy_meV_per_magnetic_atom": 4.2}, {"order": "spins opposed in 2/3 of the Mn–Mn pairs at 3.82 Å, all at 5.39 Å and 1/3 at 6.61 Å", "energy_meV_per_magnetic_atom": 27}]}, "ground_state": {"method": "r²SCAN", "program": "dft", "energy_above_hull_meV_per_atom": 57}, "notes_on_the_results": {"notes": ["By their coarse meshes of k-points, the list's energies can be several meV off.", "The crystal's relaxation moved far from the starting structure.", "The crystal's relaxation began in space group P2_1/m with 8 atoms in the primitive cell, and ended within 0.03 Å of the higher symmetry of space group P-3m1.", "The magnetic order is undecided, since the lowest states are too close to rank with confidence. One of them has opposed spins and no net moment, and the values are for another.", "This is the lowest state found from 16 collinear starts. The list's distances and energies, per Mn, are from rougher runs with fewer k-points, on the structure relaxed from parallel spins. With the two compared states relaxed and with the full k-points, the best other state of short period (spins opposed in none of the pairs at 3.82 Å, all at 5.39 Å and 2/3 at 6.61 Å) lies 2.3 meV per Mn higher. An order that turns over less often, as with two layers up and two down, or unevenly, as with one spin in four, lies closer to parallel spins, at +1.1 meV per Mn with the full k-points, but isn't counted as the best other state. At least one more order whose period is longer than the shortest in its direction lies closer too, and isn't counted either. The list leaves out further states, from +28 up."]}}